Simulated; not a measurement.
{"formula": "Ti3AsN", "space_group": "Cmcm", "property": "electric field gradients and quadrupole couplings", "method": {"name": "r²SCAN", "program": "dft", "known_error": "In our tests on 74 crystals, 83 quadrupole couplings of various elements lay typically 10% from the measured ones, and within 25% four times in five, though small ones can be far off."}, "notes": ["The gradients are for atoms at rest. Vzz is the tensor's principal value of largest size. A coupling is the size of eQVzz/h, for the isotope's tabulated quadrupole moment Q (Stone, IAEA, INDC(NDS)-0833, 2021). A site's number counts its element's sites in the structure's order."], "caution": "Some of these results are doubtful; see the notes after them.", "structure": {"cell": {"a": 3.248, "b": 10.305, "c": 7.915}, "sites": [["Ti", "4c", 0, 0.0533, 0.25], ["Ti", "8f", 0, 0.3706, 0.0517], ["As", "4c", 0, 0.745, 0.25], ["N", "4a", 0, 0, 0]], "relaxed_in": "r²SCAN", "starting_structure": "a calculated one, made by putting other elements into a structure from the Materials Project or the Crystallography Open Database and relaxing it with the learned potential PET-OMat"}, "values": {"sites": {"Ti1": {"Vzz_1e21_V_per_m2": -6.66, "asymmetry": 0.92, "isotope": "49Ti", "quadrupole_coupling_size_MHz": 39.8, "highest_NQR_line_MHz": 7.75}, "Ti2": {"Vzz_1e21_V_per_m2": 0.91, "asymmetry": 0.65, "isotope": "49Ti", "quadrupole_coupling_size_MHz": 5.42, "highest_NQR_line_MHz": 1.11}, "As": {"Vzz_1e21_V_per_m2": -2.77, "asymmetry": 0.68, "Vzz_axis": "along a", "isotope": "75As", "quadrupole_coupling_size_MHz": 20.8, "highest_NQR_line_MHz": 11.2}, "N": {"Vzz_1e21_V_per_m2": -1.45, "asymmetry": 0.84, "isotope": "14N", "quadrupole_coupling_size_MHz": 0.716, "highest_NQR_line_MHz": 0.687}}}, "ground_state": {"method": "r²SCAN", "program": "dft", "energy_above_hull_meV_per_atom": 0, "magnetic_order": "none"}, "notes_on_the_results": {"notes": ["By Löwdin's projections, As's p orbital along the axis of Vzz holds 1.30 electrons, and the two across it 1.33 each on average. These counts move charge from anions to cations, so they compare only between sites with like neighbours, and to about 0.03 electron. In our tests an imbalance of under 0.2 electron followed the gradient poorly.", "At Ti1, Ti2 and N, a coarser mesh of k-points may change the gradient by up to a quarter, or by 0.04 × 10²¹ V/m² where it is small.", "Where the asymmetry is near 1, Vzz's sign and axis say little."]}, "run_times": {"this_property": ["r²SCAN single point with electric field gradients, 2 runs (10 atoms): 14 s (1,500 k-points) and 33 s (3,024 k-points) on 16 vCPUs (AMD EPYC).", "r²SCAN single point (10 atoms, 750 k-points): 41 s on 4 vCPUs (AMD EPYC).", "Together these used 15 vCPU-minutes."]}}